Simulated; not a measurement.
{"formula": "LaYCu4Sn4", "space_group": "P4mm", "property": "optical response and colour of a metal", "method": {"name": "r²SCAN", "program": "dft", "known_error": "In our tests on 21 metals, its reflectance near 633 nm missed the measured one by 4 percentage points in the median, but by 19 to 28 in copper, TiN and AuAl₂, and in an earlier test by 38 in VN."}, "notes": ["The spectrum is that of independent particles, without local fields or spin–orbit coupling. The free electrons' damping isn't calculated, but taken as 0.1 eV. The transitions between bands are smeared by 0.1 eV, and their lifetimes, which would smooth peaks and dips, are left out.", "A reflectance is a flat surface's at normal incidence, and the colour is that of its mirror reflection in daylight. They and ε are means over polarisations. The film is free-standing and has that mean ε, and the sunlight is AM1.5G. The sphere is far smaller than the wavelength, and a value for a range is a mean over photon energy.", "r²SCAN puts the filled d bands of Cu too high, so any transitions from them begin too low, in a true metal by some tenths of an eV. r²SCAN misplaces the f levels of La, so the transitions from or to them are unreliable.", "The lowest plasmon is taken as the first energy at which ε₁ rises through zero with an ε₂ under 2, or under 5 if that zero is sharp. The strongest peak of energy loss can lie far higher. Over 8 eV ε₁ often grazes zero, so the plasmon can be many eV wide, and another zero could have counted. Its energy hasn't been tested against measurement.", "The remaining notes are on the crystal's structure and ground state.", "r²SCAN puts grey tin, the reference for Sn, about 0.1 eV per atom too far below white tin, the metal (against the real difference in Mehl et al., arXiv:2010.07168). So a metal's formation energy can be about 0.1 eV too high for each Sn atom, as our fit to measured intermetallics also finds, with a wide scatter. That changes its energy above the hull only where elemental Sn is a competing phase."], "values": {"unscreened_plasma_energy_of_free_electrons_eV": 4.38, "least_unscreened_plasma_energy_over_polarisations_eV": 3.51, "polarisation_of_plasmon_and_onset": "across c", "lowest_plasmon_eV": 13.22, "interband_onset_eV": null, "reflectance_percent": {"450 nm": 53, "550 nm": 54, "633 nm": 55, "650 nm": 55}, "permittivity_at_633_nm": {"ε1": 0.02, "ε2": 22}, "interband_ε2": {"0.5 eV": 71, "0.75 eV": 30, "1 eV": 20, "1.25 eV": 19, "1.5 eV": 18, "2 eV": 21, "3 eV": 14, "5 eV": 7.8}, "colour_CIELAB": {"L*": 79, "a*": 0, "b*": 1, "C*": 1}, "sunlight_absorbed_by_an_opaque_piece_percent": 41, "daylight_through_a_10_nm_film_percent": 23, "width_of_hyperbolic_range_eV": 0.0, "absorption_of_a_small_sphere_in_water_um2_per_um3": {"400 to 700 nm": 15, "700 to 1350 nm": 6.7}, "mean_interband_ε2_from_800_to_2500_nm": 27}, "structure": {"cell": {"a": 4.434, "c": 10.614}, "sites": [["La", "1a", 0, 0, 0], ["Y", "1b", 0.5, 0.5, 0.4739], ["Cu", "1a", 0, 0, 0.6073], ["Cu", "1b", 0.5, 0.5, 0.8797], ["Cu", "2c", 0.5, 0, 0.2474], ["Sn", "1a", 0, 0, 0.3728], ["Sn", "1b", 0.5, 0.5, 0.1193], ["Sn", "2c", 0.5, 0, 0.7387]], "relaxed_in": "r²SCAN", "starting_structure": "a guess, made by putting other elements into another crystal's structure, and relaxing or resizing it with learned potentials"}, "ground_state": {"method": "r²SCAN", "program": "dft", "energy_above_hull_meV_per_atom": 25, "magnetic_order": "none"}, "notes_on_the_results": {"notes": ["The free electrons' plasma energy is 4.38 eV (4.8 across c and 3.5 along c). The plasmon is given for light polarised across c, where the crystal conducts best. That polarisation's ε₁ first rises through zero at 1.58 eV, but with an ε₂ of 18 that is too damped to count as a plasmon. The lowest zero that is sharp, or has little loss, is the plasmon at 13.22 eV.", "For light polarised across c, the ε₂ of the transitions between bands is already over 1 at 0.3 eV, the lowest energy that is looked at, so no onset is given. A clear window, in which it stays under 1 just above the plasmon, is looked for only where the plasmon lies under 5 eV.", "At 633 nm, by axis, ε is −1.2 + 23i across c and 2.4 + 19i along c. Depending on the polarisation, it reflects 57% across c and 51% along c, a contrast of 6 points.", "The absorption of a small sphere of it in water has no strong, clear peak between 0.5 and 5 eV, but rises to 69 μm² per μm³ by 5 eV. The sphere's plasmon needs ε₁ near −3.5 and a small ε₂.", "From 1.89 eV to 2.67 eV, ε₁ is negative for one polarisation and positive for another, and that is the widest of several such stretches. But to count as hyperbolic it has to be larger in size than ε₂ in both, and no such range is 0.05 eV wide. Within that stretch it comes nearest at 2.13 eV, where ε is −1.5 + 21i across c and 1.3 + 18i along c."]}, "run_times": {"this_property": ["r²SCAN single point with independent-particle optics (10 atoms, 294 k-points, 147-point k-mesh for the optics, 155 bands, k·p interpolation between the k-points): 2.2 min on 4 vCPUs (AMD EPYC)."]}}